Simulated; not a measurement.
{"step": "CCHCHCHCCHCH2CO* → CH2CHCCHCHCHC* + CO*", "face": "Rh(111)", "about": "Part of a network of reactions for the thermal atomic layer deposition of Rh on itself. The slab was cut from the crystal at rev-vdW-DF2's lattice (a = 3.811 Å), and is 6.6 Å thick, with its lowest 50% of atoms held. In rev-vdW-DF2's tests of this slab with Cl, CO and an adatom, a finer k-mesh than the energies' moved an energy of adsorption by up to 0.01 eV (0.6%), a wider cell (where the site was the same) by 0.04 eV (2.1%), and more held layers by 0.06 eV (3.0%), where the percentages are of those energies' mean size. The clean slab has no moment in rev-vdW-DF2, but r²SCAN+rVV10 has a magnetic state that is 3 meV an atom lower, which isn't used.", "method": "Plane-wave PAW DFT in our DFT code. rev-vdW-DF2 made the structures and vibrations, from starts that learned potentials proposed, and r²SCAN+rVV10, optB88-vdW and RPBE are single points on those structures. optB88-vdW is close kin to rev-vdW-DF2, so their agreement shows little, and RPBE has no dispersion, so it binds large fragments too weakly. A star marks what is adsorbed. Each fragment is alone in its cell on a clean face, where a film that grows is crowded and rough. Energies are electronic, with no zero-point energy unless they say so. The slab is Rh64, with its lowest 32 atoms held, in a cell of 1.01 nm² by 22.5 Å, with a dipole correction. Its k-mesh is 2×2 shifted for structures and 3×3 shifted for energies, which are extrapolated from a Gaussian smearing of 0.2 eV. Each energy had a search for lower electronic states. rev-vdW-DF2's also tested for a magnet, and the other methods have spin only where it found one. Wavenumbers are with the slab held still, so by the reduced mass the stretch of a bond to one of its atoms is too low, by up to about half where that atom is much the lighter. Reactants and products are each at their lowest found, and apart, from runs that aren't among those timed here. Atoms count as bonded within 1.22 times the sum of their covalent radii plus 0.1 Å, and hollows of different stacking aren't told apart.", "search": "The learned potential PET-MAD began 18 scans and 40 guesses with the bonds half made, and refined the lowest, which it also tried at 24 other places. Another learned potential climbed from 32 copies of the lowest tops. DFT tried 3 of the lowest paths, and a lower one may exist. Moves between sites and conformers are taken to be faster than the step. One calculator jumped between all these structures, which is the likely cause of any warning on its trajectory's energy.", "known_errors": ["Against 15 barriers of small molecules on Ru, Rh, Ir and NiAl, derived from measurements (three are those of functionals that match molecular beams, one of them RPBE), the mean absolute error was 0.41 eV (46% of the mean size) in rev-vdW-DF2, 0.50 (55%) in r²SCAN+rVV10, 0.35 (39%) in optB88-vdW and 0.16 (18%) in RPBE. On average rev-vdW-DF2 put the 7 from the gas 0.56 eV (77%) too low, the 5 splittings on the surface 0.29 eV (31%) too low and the 3 recombinations 0.28 eV (22%) too high. In rev-vdW-DF2, 29 differences between them of over 0.2 eV (0.87 on average) were 58% off, and 86% had the right sign. So rev-vdW-DF2 missed our pass mark (0.2 eV and 25%, with differences under 50% off and 85% right in sign). RPBE met it. Trends between faces are barely tested. No measured case had a halogen, a precursor or a large ligand, or was on Mo or a silicide.", "A random 162 steps were searched again on PET-MAD alone, about three times as hard and from another seed. In rev-vdW-DF2 its top was over 0.1 eV lower (about 14% of a typical barrier) in 24, and that much higher in 11. Only 10 of the lower ones were converged saddles that lead to the products, and those were at most 0.5 eV lower.", "As a test of the program alone, VASP made r²SCAN+rVV10 single points on the same structures for 1099 steps of smaller fragments without spin. Its barriers differed from our DFT code's by a mean 0.004 eV (0.6% of their mean size), and by at most 0.03."], "outcome": "The top is a saddle that was converged on DFT's forces, with a negative curvature along its mode. DFT relaxations from its two sides gave the structures before and after it. Those could stop at 0.05 eV/Å, so either may be a shelf and no true minimum.", "top_above_the_reactants_eV": {"rev-vdW-DF2": 0.82, "r²SCAN+rVV10": 0.79, "optB88-vdW": 0.86, "RPBE": 0.86, "range": "0.07 eV, 8% of their mean size (0.07 eV without RPBE)"}, "reaction_energy_eV": {"rev-vdW-DF2": -0.89, "r²SCAN+rVV10": -0.92, "optB88-vdW": -0.87, "RPBE": -1.04, "range": "0.17 eV, 18% of their mean size (0.05 eV without RPBE)", "signs": "agree"}, "rates": {"about": "By transition-state theory, at kT/h over the highest in free energy of the top and the two sides, with no tunnelling, diffusion or count of equivalent paths. Where two fragments meet, a constant is per site, and is to be multiplied by both coverages. The adsorbate's atoms vibrate harmonically on a rigid slab, with imaginary modes and those under 50 cm⁻¹ raised to that, which understates the entropy of what is loosely bound.", "°C": [200, 300, 400], "forward": {"rev-vdW-DF2_zero_point_change_to_the_top_eV": -0.07, "rev-vdW-DF2_prefactor_over_the_top_at_300_°C_per_s": "1.6e+13", "log10_rate_constant_per_s": {"rev-vdW-DF2": [5.1, 6.6, 7.7], "r²SCAN+rVV10": [5.5, 6.9, 7.9], "optB88-vdW": [4.7, 6.2, 7.3], "RPBE": [4.8, 6.3, 7.4], "range": [0.8, 0.7, 0.6], "range_without_RPBE": [0.8, 0.7, 0.6]}}, "backward": {"rev-vdW-DF2_zero_point_change_to_the_top_eV": -0.01, "rev-vdW-DF2_prefactor_over_the_top_at_300_°C_per_s": "3.8e+12", "log10_rate_constant_per_s": {"rev-vdW-DF2": [-5.5, -2.4, -0.1], "r²SCAN+rVV10": [-5.5, -2.3, -0.1], "optB88-vdW": [-5.8, -2.6, -0.3], "RPBE": [-7.5, -4.0, -1.5], "range": [2.0, 1.7, 1.4], "range_without_RPBE": [0.3, 0.3, 0.2]}}}, "in_rev-vdW-DF2": {"apart": {"CCHCHCHCCHCH2CO*": "C to 3 Rh (×2); C to 1 Rh (×4); C to 2 Rh; O to 1 Rh", "CH2CHCCHCHCHC*": "C to 3 Rh; C to 1 Rh (×5); C to 2 Rh", "CO*": "C to 3 Rh"}, "along_the_path": {"before": {"eV_against_the_top_on_the_structures_mesh": -0.79, "parting_C11–C14_Å": 1.51, "bonded": "C to 3 Rh; C to 1 Rh (×3); C to 2 Rh (×2); O to 1 Rh"}, "top": {"eV_against_the_top_on_the_structures_mesh": 0.0, "parting_C11–C14_Å": 1.92, "bonded": "C to 3 Rh (×3); C to 1 Rh (×4); O to 1 Rh"}, "after": {"eV_against_the_top_on_the_structures_mesh": -1.79, "parting_C11–C14_Å": 3.29, "bonded": "C to 3 Rh (×2); C to 1 Rh (×5); C to 2 Rh"}}, "at_the_top": {"bonds_to_the_slab_Å": {"C1–Rh(s)": [1.93, 1.98, 2.07], "C2–Rh(s)": [2.18], "C6–Rh(s)": [2.14], "C8–Rh(s)": [2.03, 2.19, 2.45], "C9–Rh(s)": [2.17], "C11–Rh(s)": [2.37], "C14–Rh(s)": [2.01, 2.09, 2.23], "O15–Rh(s)": [2.3]}, "own_bonds_Å": {"C1–C2": 1.43, "C2–C4": 1.42, "C4–C6": 1.44, "C6–C8": 1.46, "C8–C9": 1.43, "C9–C11": 1.47, "C11–C14": 1.92, "C14–O15": 1.24}, "bader_charge_e": -0.9, "bader_charges_e": {"C1": -0.32, "C2": -0.05, "C4": -0.04, "C6": -0.07, "C8": -0.18, "C9": -0.06, "C11": -0.09, "C14": 0.61, "O15": -1.08}, "work_function_eV": {"clean": 5.43, "with_it": 4.46}, "d_band_centre_of_the_bonded_atoms_when_clean_eV": -1.77, "largest_move_of_a_slab_atom_Å": 0.19, "wavenumbers_cm-1": "415i 113 148 185 194 202 260 280 286 341 388 402 419 436 471 492 500 558 577 686 774 784 818 842 904 956 979 1055 1067 1126 1152 1159 1172 1315 1351 1377 1390 1394 1432 2930 2986 3001 3045 3060 3074", "structure_Å": "C1 0.00 0.00 1.28; C2 0.94 -0.61 2.17; H3 1.69 -0.01 2.69; C4 0.91 -2.02 2.35; H5 1.77 -2.47 2.86; C6 -0.23 -2.86 2.12; H7 -0.26 -3.79 2.71; C8 -1.48 -2.29 1.66; C9 -2.76 -2.65 2.21; H10 -2.81 -3.53 2.86; C11 -3.77 -1.61 2.43; H12 -3.38 -0.57 2.44; H13 -4.38 -1.77 3.32; C14 -5.44 -1.82 1.49; O15 -6.37 -1.41 2.21; Rh(s) -1.39 -0.89 0.19; Rh(s) 1.39 -0.95 0.07; Rh(s) -0.01 1.51 0.08; Rh(s) 0.05 -3.32 0.05; Rh(s) -2.68 -3.28 0.13; Rh(s) -4.08 -0.91 0.19; Rh(s) -5.40 -3.26 0.09; Rh(s) -6.80 -0.87 0.02"}}, "run_times": ["a search for a fragment's poses with the learned potential PET-MAD (79 atoms): 512 s on 16 vCPUs (AMD EPYC).", "a search for a step's saddles with the learned potential PET-MAD (79 atoms): 468 s on 16 vCPUs (Intel Xeon).", "rev-vdW-DF2 search for a saddle and its ends in our DFT code, with the learned potential PET-MAD choosing the steps (79 atoms): 901 s on 16 vCPUs (AMD EPYC).", "rev-vdW-DF2 relaxation of a slab in our DFT code (64 atoms): 27 s on 16 vCPUs (AMD EPYC).", "rev-vdW-DF2 single point on a slab in our DFT code, with a search for lower electronic states, 3 runs (64 to 79 atoms): 21 to 278 s each on 16 vCPUs (AMD EPYC).", "r²SCAN+rVV10 single point on a slab in our DFT code, with a search for lower electronic states, 2 runs (64 to 79 atoms): 103 to 147 s each on 16 vCPUs (AMD EPYC).", "optB88-vdW single point on a slab in our DFT code, with a search for lower electronic states, 2 runs (64 to 79 atoms): 43 to 208 s each on 16 vCPUs (AMD EPYC, Intel Xeon).", "RPBE single point on a slab in our DFT code, with a search for lower electronic states, 2 runs (64 to 79 atoms): 26 to 145 s each on 16 vCPUs (AMD EPYC, Intel Xeon).", "searches for saddles and their ends with a learned potential, and not DFT (79 atoms): 19 s on one shared H100.", "rev-vdW-DF2 force constants of an adsorbate by finite differences in our DFT code, 3 runs (79 atoms): 379 to 595 s each on 16 vCPUs (AMD EPYC)."]}